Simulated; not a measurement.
{"formula": "C16H24Cl4CuN2", "space_group": "C2", "property": "magnetic ground state among collinear orders", "method": {"name": "r²SCAN+rVV10", "program": "dft", "known_error": "On insulators without a U in our tests, it told rightly whether a magnet has a net moment or is an antiferromagnet in 124 of 135, missed measured ordered moments by 0.4 μB on average, and gave an order to 9 of 22 that really have none. Its competing phases and elements may have used any of our builds. Put on one zero, their energies agreed within 0.13 meV per atom in nine of ten, but about one magnetic run in fifty ended in another state."}, "notes": ["The moments are spins alone, and a site's is that within a sphere whose radius is about 0.4 of its atom's shortest bond.", "A label such as Cl1 counts that element's sites, in the structure's order.", "r²SCAN binds monovalent Cu in halides too weakly against divalent Cu and the metal, by 0.3 to 0.5 eV for each Cu atom in our tests against measurement. So it makes the real CuCl, CuBr and CuI unstable, and halides with less Cu too stable.", "Without a U, the gap in r²SCAN+rVV10 of a compound with moments on an open d shell can be several times too narrow."], "caution": "Some of these results are doubtful; see the notes after them.", "structure": {"cell": {"a": 10.096, "b": 7.135, "c": 13.676, "beta": 95.25}, "sites": [["N", "4c", 0.1578, 0.0113, 0.1363], ["H", "4c", -0.0056, 0.8247, 0.3449], ["H", "4c", 0.0207, 0.0655, 0.2366], ["H", "4c", 0.0189, 0.2391, 0.5946], ["H", "4c", 0.0861, 0.5813, 0.4615], ["H", "4c", 0.1143, 0.8833, 0.118], ["H", "4c", 0.1089, 0.4796, 0.7119], ["H", "4c", 0.12, 0.1062, 0.0842], ["H", "4c", 0.1279, 0.3659, 0.2118], ["H", "4c", 0.1699, 0.3002, 0.3355], ["H", "4c", 0.1714, 0.0381, 0.508], ["H", "4c", 0.2128, 0.7724, 0.7516], ["H", "4c", 0.2582, 1.0012, 0.1299], ["Cu", "2a", 0, 0.4488, 0], ["C", "4c", 0.1013, 0.8063, 0.3586], ["C", "4c", 0.1257, 0.2581, 0.6075], ["C", "4c", 0.129, 0.0664, 0.2381], ["C", "4c", 0.1525, 0.6701, 0.4242], ["C", "4c", 0.1765, 0.3946, 0.6731], ["C", "4c", 0.1817, 0.2632, 0.2595], ["C", "4c", 0.1861, 0.9198, 0.3095], ["C", "4c", 0.2108, 0.1456, 0.5586], ["Cl", "4c", 0.0323, 0.6602, 0.8828], ["Cl", "4c", 0.1233, 0.2285, 0.9313]], "relaxed_in": "r²SCAN+rVV10", "starting_structure": "a measured one from the Crystallography Open Database"}, "values": {"magnetic_order": "ferromagnetic", "kind_of_order_is_decided_in_this_method": false, "net_moment_μB_per_formula_unit": 1.0, "magnetisation_T": 0.024, "site_moments_μB": {"Cu": 0.57, "Cl1": 0.07, "Cl2": 0.08}, "list_of_orders": [{"order": "spins opposed in half of the Cu–Cu pairs at 6.18 Å and none at 13.68 Å", "energy_meV_per_magnetic_atom": -0.1}, {"order": "spins opposed in half of the Cu–Cu pairs at 6.18 Å and all at 13.68 Å", "energy_meV_per_magnetic_atom": -0.1}, {"order": "spins opposed in none of the Cu–Cu pairs at 6.18 Å and all at 13.68 Å", "energy_meV_per_magnetic_atom": 0.0}, {"order": "parallel spins", "energy_meV_per_magnetic_atom": 0}, {"order": "spins opposed in all of the Cu–Cu pairs at 6.18 Å and all at 13.68 Å", "energy_meV_per_magnetic_atom": 0.3}]}, "ground_state": {"method": "r²SCAN+rVV10", "program": "dft", "energy_above_hull_meV_per_atom": 104}, "notes_on_the_results": {"notes": ["By their coarse meshes of k-points, the list's energies can be several meV off.", "The lowest orders that were compared lie within 1 meV per magnetic atom of each other, so in this method the crystal would order only below about 10 K, if at all, unless other pairs of spins couple more strongly.", "Its volume ends 7% smaller than in the measured structure from which it began. The calculation leaves out thermal and zero-point expansion.", "The magnetic order is undecided, since the lowest states are too close to rank with confidence. One of them has opposed spins and no net moment, and the values are for another.", "No state is clearly lower than this one, of those found from seven collinear starts. The list's distances and energies, per Cu, are from rougher runs with fewer k-points, on the structure relaxed from parallel spins. With the full k-points, and relaxed only where that promised a gain, the best other state lies 0.1 meV per Cu lower. That is so slight that parallel spins are shown by convention. The gap depends on the order: in r²SCAN+rVV10 and on the same k-points, another state, with opposed spins and no net moment, has a gap that is 0.06 eV wider. The list leaves out further states, from +0.3 up."]}}